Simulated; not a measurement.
{"formula": "Cs2PbO2", "space_group": "P-1", "property": "spin–orbit splittings at the band edges", "method": {"name": "r²SCAN with spin–orbit coupling", "program": "dft", "known_error": "In our tests on 11 semiconductors with no atom heavier than tellurium, r²SCAN's split-off energies were typically 5% under the measured ones (in Carrier and Wei, arXiv:cond-mat/0403409), while its gaps are usually too narrow, and its spin splittings have had only one test against measurement (Sakano et al., arXiv:1205.3005)."}, "notes": ["The bands, and so the gap, were made self-consistent with spin–orbit coupling, with no atom moved.", "The crystal has an inversion, which with time reversal keeps every level twofold, so no band's spins are split.", "Coordinates of k are in the reciprocal axes of the conventional cell.", "The remaining notes are on the crystal's structure and ground state.", "The gap in r²SCAN+rVV10 is typically 20 to 30% too narrow, by our tests."], "structure": {"cell": {"a": 7.798, "b": 8.022, "c": 10.778, "alpha": 77.19, "beta": 70.15, "gamma": 60.8}, "sites": [["Cs", "2i", -0.0023, 0.2501, 0.497], ["Cs", "2i", 0.012, 0.0545, 0.1774], ["Cs", "2i", 0.4643, 0.9278, 0.8616], ["Cs", "2i", 0.4947, 0.4424, 0.8132], ["Pb", "2i", 0.0349, 0.5575, 0.1259], ["Pb", "2i", 0.4918, 0.2001, 0.5293], ["O", "2i", 0.1919, 0.3161, 0.9904], ["O", "2i", 0.2074, 0.7086, 0.0264], ["O", "2i", 0.2921, 0.9135, 0.3591], ["O", "2i", 0.3344, 0.015, 0.6222]], "relaxed_in": "r²SCAN+rVV10", "starting_structure": "a calculated one from the Materials Project"}, "values": {"r²SCAN_gap_without_the_coupling_eV": 2.15, "r²SCAN_gap_with_the_coupling_eV": 2.13, "valence_top_at": "zone-boundary point k = (0.5, 0, 0.5)", "conduction_bottom_at": "zone-boundary point k = (0.5, 0, 0.5)", "valence_spin_splitting_meV": 0, "valence_spin_splitting_coefficient_α_eV_Å": 0, "conduction_spin_splitting_meV": 0, "conduction_spin_splitting_coefficient_α_eV_Å": 0}, "ground_state": {"method": "r²SCAN+rVV10", "program": "dft", "energy_above_hull_meV_per_atom": 0, "magnetic_order": "none"}, "notes_on_the_results": {"notes": ["Without the coupling, neither edge is a threefold level that lies clear of the other bands, so no split-off energy is given."]}, "run_times": {"this_property": ["r²SCAN single point (20 atoms, 18 k-points): 14 s on 4 vCPUs (AMD EPYC).", "r²SCAN single point (20 atoms, 80 k-points): 13 s on 16 vCPUs (AMD EPYC).", "r²SCAN single point with band energies, 3 runs (20 atoms, 18 k-points): from 8 s (bands at 15 k-points) to 32 s (bands at 93 k-points) on 16 vCPUs (AMD EPYC), summing to 54 s.", "r²SCAN+SOC single point with band energies (20 atoms, 18 k-points, with a search for the band edges over many further k-points): 27 s on 16 vCPUs (AMD EPYC).", "Together these used 26 vCPU-minutes."]}}